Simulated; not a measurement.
{"formula": "PrP2", "space_group": "P2_1/c", "property": "electric field gradients and quadrupole couplings", "method": {"name": "r²SCAN", "program": "our DFT code", "known_error": "In our tests on 74 crystals, 83 quadrupole couplings of various elements lay typically 10% from the measured ones, and within 25% four times in five, though small ones can be far off."}, "notes": ["The gradients are for atoms at rest. Vzz is the tensor's principal value of largest size. A site's number counts its element's sites in the structure's order.", "In our tests on five metals of lanthanides with 4f in the core, each relaxed in both codes, our DFT code's and VASP's gradients at atoms other than the lanthanide and Pt differed by up to a quarter, and small ones and their asymmetries by more.", "The remaining notes are on the crystal's structure and ground state.", "Pr is calculated as trivalent, with its 4f electrons held in the core, so their moment and levels are left out. Its PAW file is pslibrary's, regenerated with an added f projector that was set by agreement with VASP."], "caution": "Some of these results are doubtful; see the notes after them.", "structure": {"cell": {"a": 4.074, "b": 6.634, "c": 10.229, "beta": 105.35}, "sites": [["Pr", "4e", 0.0798, 0.1846, 0.3577], ["P", "4e", 0.3073, 0.6205, 0.4544], ["P", "4e", 0.4662, 0.1629, 0.6615]], "relaxed_in": "r²SCAN", "starting_structure": "a calculated one from the Materials Project"}, "values": {"sites": {"Pr": {"Vzz_1e21_V_per_m2": null}, "P1": {"Vzz_1e21_V_per_m2": -9.09, "asymmetry": 0.81, "Vzz_axis": "at 87° to its shortest bond (to P)"}, "P2": {"Vzz_1e21_V_per_m2": 9.83, "asymmetry": 0.14, "Vzz_axis": "towards a neighbouring P"}}}, "ground_state": {"method": "r²SCAN", "program": "our DFT code", "energy_above_hull_meV_per_atom": 17, "magnetic_order_without_4f_moments": "none"}, "notes_on_the_results": {"notes": ["In 10²¹ V/m², Vzz comes out as −7.27 (asymmetry 0.78) at Pr. That isn't given as a value, since the 4f electrons are frozen as a round shell, which leaves out their own gradient.", "By Löwdin's projections, P1's p orbital along the axis of Vzz holds 1.43 electrons, and the two across it 1.05 each on average; P2's p orbital along the axis of Vzz holds 1.00 electrons, and the two across it 1.40 each on average. These counts move charge from anions to cations, so they compare only between sites with like neighbours, and to about 0.03 electron. In our tests such counts followed large changes of a gradient, but not always those of about 10%.", "Where the asymmetry is near 1, Vzz's sign and axis say little.", "The remaining notes are on the crystal's structure and ground state.", "Learned potentials relaxed some other structures of this formula and put them higher, and DFT didn't calculate them, so one may still be lower.", "The ground state's bands, in r²SCAN, touch or overlap only slightly, and that functional can close a real gap."]}, "run_times": {"this_property": ["Our DFT code, r²SCAN single point with electric field gradients, 2 runs (12 atoms): 7 s (320 k-points) and 12 s (720 k-points) on 16 vCPUs (AMD EPYC).", "Our DFT code, r²SCAN single point (12 atoms, 320 k-points): 10 s on 16 vCPUs (AMD EPYC).", "Together these used 7.7 vCPU-minutes."]}}